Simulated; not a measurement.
{"formula": "Ga4SiO8", "space_group": "C2/m", "property": "point defect", "of": {"defect": "Cl on O's site", "site": ["O", "4i", 0.3544, 0, 0.5367]}, "method": {"name": "r²SCAN supercell at one k-point, searched from several starting structures in PBEsol, relaxed in VASP, given its energies by single points in our DFT code, corrected for its size, and set against HSE06's band edges", "program": "VASP 6.6.1 for the supercells' structures, with our DFT code for their energies, our DFT code for the band edges and the permittivity, and pydefect 0.10.1 for the correction", "known_error": "Twenty donors' levels were 0.15 eV from measured ones on average, but the seven deeper than 0.1 eV were 0.4 off and the worst 1.4; formation energies were 0.5 eV off for Schottky and Frenkel pairs, nearly all in halides, and a like calculation of neutral oxygen vacancies was 0.8 eV off. All those tests but the oxygen vacancies' had VASP's energies for the supercells, and not our DFT code's. The cells weren't relaxed again in our DFT code, which would usually change the energies only slightly. A capture's relaxation and emission peak are more sensitive to that."}, "notes": ["The remaining notes are on the crystal's structure and ground state.", "The gap in r²SCAN is typically 20 to 30% too narrow, by our tests."], "caution": "Some of these results are doubtful; see the notes after them.", "structure": {"cell": {"a": 12.291, "b": 2.942, "c": 9.311, "beta": 126.2}, "sites": [["Ga", "4i", 0.2435, 0, 0.6434], ["Ga", "4i", 0.461, 0, 0.2774], ["Si", "2a", 0, 0, 0], ["O", "4i", 0.1156, 0, 0.7031], ["O", "4i", 0.1523, 0, 0.2066], ["O", "4i", 0.3544, 0, 0.5367], ["O", "4i", 0.4447, 0, 0.0681]], "relaxed_in": "r²SCAN", "starting_structure": "a calculated one from the Alexandria database"}, "values": {"host_band_gap_eV": 4.59, "stable_charges": [1, 0, -1], "transition_levels": [{"charges": "+1/0", "above_valence_band_eV": 3.7, "below_conduction_band_eV": 0.89}, {"charges": "0/-1", "above_valence_band_eV": 4.17, "below_conduction_band_eV": 0.42}], "formation_energy_with_fermi_level_at_valence_band_top_eV": {"+1": -1.19, "0": 2.52, "-1": 6.68}, "formation_energy_with_fermi_level_in_mid_gap_eV": 1.11, "growth_for_these_energies": {"favours_the_defect": "most", "chemical_potentials_from_elements_at_0_K_eV": {"Cl": -1.74, "O": -3.36}, "in_equilibrium_with": ["the phases into which the crystal would decompose, in its place", "solid Ga₂O₃ from the Materials Project", "solid GaO from our own calculations", "solid GaOCl from the Materials Project"]}, "unpaired_electrons": {"+1": 0, "0": 1, "-1": 0}, "capture_of_a_carrier": {"charge_before": 0, "captures": "hole", "zero_phonon_line_eV": 3.7, "relaxation_energy_eV": 1.25, "mean_phonon_energy_meV": 58, "huang_rhys_factor": 21.6, "classical_barrier_to_nonradiative_capture_eV": 1.2, "emission_peak_if_radiative_eV": 2.45, "emission_width_at_300_K_eV": 0.71}}, "ground_state": {"method": "r²SCAN", "program": "our DFT code", "energy_above_hull_meV_per_atom": 65, "magnetic_order": "none"}, "notes_on_the_results": {"notes": ["Charges from +1 to −1 were calculated, in a supercell of 78 atoms whose images lie 9.6 Å apart. There, at one mean-value k-point, away from Γ, VASP relaxed 13 defect structures with PBEsol, and then, with r²SCAN, the best at each charge that the defect held. A relaxation stops, often at its first step in the second functional, once it is predicted to gain under 4 meV more in the first or 8 meV in the second, and that gain is counted. One that runs out of steps may have up to 50 meV left. The size correction (after Kumagai and Oba) uses a static permittivity of 8.8 to 12.5 by axis. Of three sites it is on the one that is lowest at a charge of +1, by 0.36 and 1.30 eV in PBEsol. Its other charges were started only there, and on another site its levels may differ. Of the four sites that O has, only three were calculated.", "Aligned by the mean electrostatic potential, HSE06's valence-band top lies 0.88 eV below r²SCAN's, and its conduction-band bottom 0.33 eV above r²SCAN's, whose gap is 3.38 eV with the supercell's settings. Unless it is said below, a deep level stays put while those edges move, so its depth changes by that edge's shift.", "The formation energies and levels are from single points in our DFT code with r²SCAN, at the same k-point, on the structures that VASP relaxed: the perfect cell's and the defect's at charges of +1, 0 and −1. The elements' energies are our DFT code's too, as the chemical potentials are. The structures, the spins, the orbitals that decide which states count and the relaxation that follows a capture are VASP's. So are r²SCAN's own gap and band edges above, and the energy by which the perfect crystal traps a carrier, which therefore compares only roughly with the energies here.", "At a charge of +1, it has 4 Ga at 2.32 to 2.80 Å, where O had 4 Ga at 1.87 to 2.11 Å, and lies 0.4 Å off the site, and one Ga atom has moved 1.3 Å away from the defect's site. At a charge of 0, with one unpaired electron and 53% of the atoms' spin on one Ga, it has 3 Ga at 2.31 to 2.46 Å and 1 O at 2.80 Å, where O had 4 Ga at 1.87 to 2.11 Å and 1 O at 2.98 Å (of which 1 Ga is now 3.11 Å away), and lies 0.4 Å off the site, and one Ga atom has moved 1.6 Å away from the defect's site. At a charge of −1, it has 3 Ga at 2.34 to 2.48 Å and 3 O at 2.76 to 2.86 Å, where O had 4 Ga at 1.87 to 2.11 Å and 2 O at 3.00 Å (of which 1 Ga is now 3.32 Å away), and lies 0.4 Å off the site, and one Ga atom has moved 1.8 Å away from the defect's site.", "These energies put the crystal 65 meV per atom above its competing phases of other formulas, so it is taken as level with them, which narrows the chemical potentials' range or fixes them.", "At a charge of 0 the defect can capture a hole from the valence-band top, which frees 3.70 eV. The atoms then move, by 3.6 amu^½ Å in mass-weighted distance, and give 1.25 eV to phonons, so the emission peaks at 2.45 eV. Of that relaxation, 0.35 eV is the correction for the cell's size, mostly for the ions' polarisation beyond it. The motion and its forces are only those within the cell. By the forces that set off that motion, the phonons' mean energy is 58 meV, and so the Huang–Rhys factor is 22. That makes the band 0.63 eV wide at half its height in the cold, and 0.71 eV at 300 K. The two states' parabolas cross 1.2 eV up, which is the classical barrier to capture without light. Any error in HSE06's gap passes into these energies. Stiff modes rule the phonons' mean energy, so the Huang–Rhys factor is a lower bound. The hole is taken from its band's edge, though by this method it first traps itself in this crystal, by 0.70 eV, which would lower the zero-phonon line by as much. In our tests in GaN, this method's emission peaks were 0.15 to 0.9 eV too low.", "Cl₂ and O₂ are taken as no richer than at 1000 K and 1 bar, and all else is at 0 K. With the Fermi level less than 1.19 eV above the valence-band top its energy is below zero, so it would form until it had pushed the Fermi level back. No growth is in equilibrium with so unstable a crystal. Its own atoms' chemical potentials are on average 0.07 eV higher than those that are used, and one element's may be many times that, which would shift the formation energies, but not the levels. The supercell's shape and volume were held, and the strain around this Cl reaches its images, so the formation energies may be too high or too low.", "Only the nearest neighbours are listed, so longer bonds may be left out. HSE06 often makes so wide a gap too narrow, by a few tenths of an eV or, in the widest, by over 2 eV, so levels may lie further from one edge or both than is given, and one just inside the true gap may be missed. The edges' error also passes into the formation energies of charged states, and of those with a shallow or localised carrier."]}, "run_times": {"this_property": ["Our DFT code, r²SCAN single point (13 atoms, 81 k-points): 6 s on 4 vCPUs (AMD EPYC).", "Our DFT code, HSE06 single point with band energies (13 atoms, 48 k-points, bands at 1 k-point): 34 s on 16 vCPUs (AMD EPYC).", "Our DFT code, r²SCAN single point with band energies (13 atoms, 144 k-points, bands at 4 k-points): 9 s on 4 vCPUs (AMD EPYC).", "Our DFT code, r²SCAN DFPT Γ-point phonons, permittivity and Born charges with their ground state (13 atoms, 81 k-points, further k-points of its own for the field's response): 24 s on 16 vCPUs (AMD EPYC).", "pydefect, finite-size charge corrections, 14 runs: 2 to 3 s each on 4 vCPUs (AMD EPYC), summing to 34 s.", "Our DFT code, r²SCAN single point, 4 runs (78 atoms, 1 k-point): from 22 s to 48 s (spin-polarised) on 4 vCPUs (Intel Xeon), summing to 1.9 min.", "Its runs, timed or not, include those on the perfect crystal, and any on an element, but not those behind its hull of competing phases."]}}